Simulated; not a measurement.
{"formula": "Ti3NbC", "space_group": "C2/m", "property": "relaxed structure and formation energy", "method": {"name": "r²SCAN", "program": "dft", "known_error": "On alloys and other crystals with few anions or none in our tests, it missed measured formation enthalpies by 0.05 eV per atom and volumes by 1.5% on average. Its competing phases and elements may have used any of our builds. Put on one zero, their energies agreed within 0.13 meV per atom in nine of ten, but about one magnetic run in fifty ended in another state."}, "notes": ["A learned potential took the relaxation's first steps, and DFT finished it. No distortion of lower symmetry was looked for, except any that an order of spins or orbitals brings, so the crystal may be unstable against one.", "The hull is built from a list of measured and predicted phases of these elements, in the same method. Most of those were relaxed by a learned potential and then loosely by DFT, which in a few left the potential's cell as it was.", "In our tests the cohesive energies of 22 transition metals missed by 0.4 eV per atom on average, and a compound carries its elements' errors in proportion.", "The states at the Fermi level are averaged over about 0.1 eV.", "A label such as Ti1 counts that element's sites, in the structure's order.", "The formation energy is relative to ω-Ti (lower in r²SCAN than its usual form), bcc Nb and graphite.", "Our list of phases has no other structure of this formula, so none was compared."], "structure": {"cell": {"a": 9.884, "b": 4.392, "c": 7.4, "beta": 111.72}, "sites": [["Ti", "4i", 0.0994, 0, 0.2025], ["Ti", "4i", 0.1453, 0, 0.6598], ["Ti", "4i", 0.3568, 0, 0.0701], ["Nb", "4i", 0.383, 0, 0.5412], ["C", "4i", 0.1292, 0, 0.9361]], "relaxed_in": "r²SCAN", "before_relaxation": {"source": "a calculated one from the Alexandria database", "space_group": "C2/m", "cell": {"a": 9.91, "b": 4.375, "c": 7.503, "beta": 112.03}, "sites": [["Ti", "4i", 0.1001, 0, 0.2013], ["Ti", "4i", 0.1437, 0, 0.6635], ["Ti", "4i", 0.3573, 0, 0.0677], ["Nb", "4i", 0.3835, 0, 0.5483], ["C", "4i", 0.1289, 0, 0.9371]]}}, "values": {"formation_energy_eV_per_atom": -0.353, "energy_above_hull_meV_per_atom": 98, "cohesive_energy_eV_per_atom": 5.97, "band_gap_eV": 0.0, "states_at_fermi_level_per_eV_per_atom": 0.82, "unenhanced_sommerfeld_coefficient_mJ_per_K2_per_mol_of_atoms": 1.93, "density_g_per_cm3": 5.53, "volume_Å3_per_atom": 14.92, "magnetic_order": "none", "dimensions_of_bonding": 3, "is_polar": false, "nearest_neighbours_Å": {"Ti–C": 2.1, "Nb–Nb": 2.6}, "neighbours": {"Ti1": "2 C at 2.10 and 2.11 Å (92° apart), 3 Nb (2 at 2.86 and 1 at 2.99 Å) and 10 Ti at 2.91 to 3.24 Å", "Ti2": "1 C at 2.11 Å, 5 Nb (2 at 2.61, 1 at 2.80 and 2 at 3.26 Å) and 8 Ti at 2.95 to 3.24 Å", "Ti3": "3 C (1 at 2.10 and 2 at 2.20 Å), 11 Ti at 2.96 to 3.36 Å and 2 Nb at 3.07 and 3.40 Å", "Nb": "3 Nb (1 at 2.60 and 2 at 3.30 Å) and 10 Ti at 2.61 to 3.40 Å", "C": "6 Ti (2 at 2.10, 2 at 2.11 and 2 at 2.20 Å) [CTi₆ octahedron, angles 87 to 93°]"}, "lowest_mixture_of_other_formulas": [{"formula": "Ti3C2", "space_group": "Fddd", "share_of_atoms": 0.5, "formation_energy_eV_per_atom": -0.903, "structure_is_from": "Alexandria"}, {"formula": "Ti", "share_of_atoms": 0.3}, {"formula": "Nb", "share_of_atoms": 0.2}], "energy_above_that_mixture_meV_per_atom": 98}, "notes_on_the_results": {"notes": ["Through its 2 C, Ti1 shares an edge with 1 Ti, and corners with 8 Ti (Ti–C–Ti 89 to 179°). Through its 1 C, Ti2 shares corners with 5 Ti (Ti–C–Ti 87 to 176°). Through its 3 C, Ti3 shares edges with 2 Ti, and corners with 11 Ti (Ti–C–Ti 87 to 179°). That count leaves out Nb.", "No lower state came from starting with parallel or opposed spins. The first, coarse run had moments, which died in the relaxation."]}, "run_times": {"relaxation_and_ground_state": ["The learned potential PET-MAD, first guess at the structure, which DFT may not use (10 atoms): 14 s on 4 vCPUs (AMD EPYC).", "r²SCAN single point, 12 runs: from 6 s (10 atoms, 240 k-points, light settings) to 2.5 min (20 atoms, 120 k-points, spin-polarised, light settings) on 4 vCPUs, summing to 12 min.", "r²SCAN single point, 9 runs (spin-polarised, light settings): from 6 s (10 atoms, 240 k-points) to 44 s (20 atoms, 120 k-points) on 16 vCPUs, summing to 2.1 min.", "r²SCAN relaxation (10 atoms, 240 k-points, spin-polarised, 10 steps): 36 s on 16 vCPUs (AMD EPYC).", "r²SCAN relaxation (10 atoms, 240 k-points, spin-polarised, 10 steps): 5 s on one H100 GPU.", "r²SCAN single point with band energies (10 atoms, 288 k-points, bands at 418 k-points): 60 s on 4 vCPUs (Intel Xeon).", "Together these used 95 vCPU-minutes and 5 s of an H100."]}}